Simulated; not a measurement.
{"material": "amorphous SiO₂/largely crystalline HfO₂ with an oxide layer of 50% In and 50% Zr", "family": "dipole layers between amorphous silica and largely crystalline hafnia", "design": {"dopant": "Zr", "codopant": "In", "share": 50}, "added_cations_1e14_per_cm2": {"In": 3.63, "Zr": 3.63}, "method": "Learned potentials made this structure. NEP89 quenched the two films, and PET-MAD relaxed them, and then, with every mass set to 25 u, melted the middle of the stack at 5000 K, held it at 3200 K for 4.5 ps, cooled it to 1400 K in 9 ps and then to 100 K, and relaxed it. r²SCAN at 500 eV (PAW, Γ point, dipole correction) then relaxed it for up to 12 steps, towards 0.12 eV/Å. Atoms tagged 0 stayed where the potentials put them, and those tagged 2 moved as one body. The undoped stacks' and crystalline oxides' values were calculated beforehand in the DFT code, with the same PAW files. A threshold shift is the vacuum step of a blank, which is the same stack with a layer of HfO₂, less this stack's.", "check_against_measurements": "This method missed its check: for six elements, differences between mean shifts were 0.32 V off, where 0.25 was allowed and predicting no change gives 0.44. That supports a large change's direction, and not its size. The other quantities are unchecked. No measured shift was compared for In. No measured shift was compared for Zr.", "limits": "There is no silicon channel, gate metal or fixed charge, and the layer was put at the interface by hand. The potentials have no explicit long-range electrostatics. PET-MAD's energies favour large dipoles more than r²SCAN's do, so it probably exaggerates differences between layers. The slab's free faces can set its gap. The melt's height is fixed by an assumed volume for each oxide, which the added thickness mostly repeats.", "note": "This is one small glass. Its step scatters from glass to glass by 0.6 to 1.2 V, depending on the layer, so only the mean of many is a prediction. A state's shares are as the DFT code divides it among the atoms, and another division would give other shares.", "zero_of_the_shifts": "The blank only adds HfO₂ to HfO₂, which should shift nothing, yet its vacuum step lies 0.26 ± 0.05 V from that of the stack with no layer, for an unknown cause. So the zero of these shifts is unsure by about that much, and those from the blank were mostly more negative than the measured ones. This layer's mean shift is negative from the blank and positive from the stack with no layer, so the calculation doesn't show which way it moves a threshold.", "threshold_shift_of_all_cells_V": {"mean": -0.121, "standard_error": 0.066, "cells": 128, "mean_from_the_stack_with_no_layer": 0.144}, "r2SCAN": {"vacuum_step_hafnia_less_silica_eV": -1.89, "slab_gap_eV": 3.595, "highest_filled_state_shares": {"Si": 0.0, "O": 0.94, "Hf": 0.06, "In": 0.0, "Zr": 0.0}, "lowest_empty_state_shares": {"Si": 0.03, "O": 0.54, "Hf": 0.14, "In": 0.22, "Zr": 0.07}, "threshold_shift_V": -0.043, "largest_force_left_eV_per_angstrom": 0.1, "dopants": {"In": {"effective_coordination_number": 4.91, "oxygen_bond_angstrom": 2.133, "share_of_its_oxygens_on_Si": 0.4, "share_of_its_oxygens_on_Hf": 0.6}, "Zr": {"effective_coordination_number": 4.88, "oxygen_bond_angstrom": 2.06, "share_of_its_oxygens_on_Si": 0.47, "share_of_its_oxygens_on_Hf": 0.41}}, "Si_O_Si_bridges": 43, "oxygens_on_one_Si": 11, "O_O_bonds": 0}, "structure_from_the_learned_potentials": {"cell_angstrom": [10.5, 10.5, 29.0], "elements": "Si O O O O Si Si O O O Si O Si O O Si Si O Si Si O O O O O O O Si O O Si O O O O O O O Si O Si Si O O Si O Si O O O O Si O O O O Si O O O Si O O Si O O Si O O Si Si Si O Hf Hf O O O O O O O O Hf O Hf O O O O O Hf O Hf O Hf O O O O O Hf Hf O O Hf Hf O O O O O Hf Hf O O O O Hf Hf O O O O Hf Hf O O O O Hf Hf O O Hf Hf O Hf Hf O O O Hf O O In In O Zr O In O O O O O O Zr O Zr In O Zr O O O", "tags": "0000010110110111001010101011001011000011011001010110110111100001101001002212221211111122212121211221211122121112221111221221121112222221122122111111111111111111111111", "positions_angstrom": [[2.89, 8.423, 5.779], [7.888, 6.806, 6.127], [8.286, 2.009, 7.105], [9.665, 8.575, 5.631], [4.387, 8.602, 5.203], [7.291, 2.589, 13.979], [6.776, 9.222, 8.66], [4.401, 3.77, 9.612], [8.815, 7.044, 16.551], [8.072, 8.752, 7.796], [0.218, 9.845, 12.483], [10.319, 4.136, 9.845], [1.938, 3.24, 6.846], [7.165, 0.04, 9.508], [4.246, 3.307, 15.505], [9.326, 5.409, 9.894], [1.843, 8.073, 8.32], [3.144, 2.26, 6.366], [0.461, 6.89, 12.068], [1.388, 6.0, 6.32], [6.066, 2.039, 10.568], [4.971, 0.527, 5.614], [1.71, 0.868, 15.66], [1.742, 9.541, 5.421], [0.145, 5.442, 15.621], [8.966, 5.626, 8.315], [10.235, 6.568, 10.644], [1.074, 4.901, 14.34], [0.643, 9.047, 7.779], [0.4, 2.81, 6.542], [10.208, 1.125, 10.224], [2.182, 4.626, 6.083], [4.232, 8.626, 11.25], [8.008, 5.125, 10.766], [7.006, 9.18, 5.368], [5.868, 2.868, 6.058], [1.496, 6.551, 7.852], [10.315, 5.756, 6.023], [3.063, 7.612, 10.845], [6.383, 8.134, 9.821], [8.16, 8.385, 6.202], [7.193, 0.914, 10.966], [9.848, 0.297, 13.441], [10.125, 0.452, 6.151], [8.85, 5.644, 6.692], [0.974, 2.075, 10.666], [0.329, 9.528, 6.241], [2.077, 8.381, 9.846], [4.987, 1.571, 8.117], [8.727, 1.504, 10.777], [3.723, 6.341, 10.064], [9.874, 1.693, 7.123], [0.028, 10.186, 10.894], [6.378, 10.019, 11.802], [2.157, 7.042, 5.343], [6.288, 7.421, 12.408], [5.843, 8.529, 11.292], [2.287, 4.276, 10.955], [7.202, 1.489, 12.763], [5.635, 9.435, 7.533], [4.702, 1.822, 6.525], [6.578, 3.609, 8.419], [3.113, 8.473, 7.396], [3.787, 4.828, 10.626], [8.647, 3.294, 14.544], [1.97, 3.516, 8.431], [1.278, 3.484, 9.921], [10.328, 1.296, 8.608], [8.047, 4.34, 6.228], [5.515, 2.684, 9.201], [7.188, 3.207, 6.95], [5.518, 9.542, 5.92], [3.54, 2.055, 21.969], [0.039, 0.584, 23.362], [0.516, 7.33, 16.794], [7.035, 2.054, 21.974], [5.284, 4.542, 23.739], [5.29, 6.983, 23.79], [4.616, 8.533, 19.755], [5.291, 9.791, 23.735], [3.99, 0.588, 17.882], [4.5, 8.929, 13.896], [8.764, 8.79, 20.176], [3.449, 4.08, 19.61], [0.078, 3.64, 17.914], [8.543, 5.18, 15.813], [0.036, 4.582, 21.782], [0.034, 7.306, 21.977], [0.045, 9.833, 21.778], [7.471, 6.05, 14.345], [1.792, 9.788, 23.733], [3.183, 7.18, 19.246], [3.537, 4.583, 21.783], [0.255, 4.64, 19.603], [0.037, 2.057, 21.976], [6.969, 4.536, 19.427], [1.829, 8.496, 20.111], [3.538, 7.303, 21.979], [8.785, 4.542, 23.737], [0.309, 5.63, 13.085], [7.042, 7.302, 21.97], [3.756, 10.388, 19.718], [8.52, 7.62, 18.546], [2.073, 5.652, 19.855], [1.792, 1.73, 23.785], [3.54, 0.584, 23.36], [3.262, 1.786, 16.58], [8.784, 6.986, 23.797], [10.15, 6.359, 18.708], [6.825, 9.464, 15.062], [6.634, 1.618, 15.138], [3.544, 9.828, 21.778], [7.038, 5.836, 23.366], [8.786, 3.172, 22.264], [5.042, 6.628, 15.792], [7.669, 4.349, 17.429], [1.814, 0.562, 19.518], [8.741, 3.705, 20.008], [7.036, 0.586, 23.364], [8.787, 8.422, 22.262], [5.342, 3.488, 20.098], [1.785, 4.538, 23.738], [8.792, 9.795, 23.73], [4.461, 5.64, 18.693], [7.461, 0.292, 16.527], [1.787, 8.419, 22.261], [4.197, 0.45, 15.31], [9.237, 1.084, 16.385], [7.357, 9.339, 18.007], [5.285, 1.735, 23.792], [5.287, 3.174, 22.264], [5.29, 8.42, 22.263], [1.781, 6.98, 23.791], [7.038, 9.832, 21.781], [0.033, 5.834, 23.367], [7.288, 0.009, 19.713], [1.71, 3.234, 20.206], [1.788, 3.172, 22.262], [3.535, 5.834, 23.369], [3.048, 3.535, 17.706], [8.786, 1.735, 23.791], [7.039, 4.58, 21.782], [0.272, 9.933, 19.656], [7.136, 1.448, 18.146], [1.362, 8.375, 15.377], [3.688, 5.268, 16.542], [9.071, 2.367, 18.182], [1.792, 10.014, 12.912], [5.515, 0.307, 13.778], [10.314, 8.259, 12.641], [10.444, 1.716, 14.768], [4.271, 1.758, 13.02], [2.092, 7.1, 12.021], [1.145, 3.29, 14.188], [6.221, 3.766, 13.606], [2.4, 6.907, 17.409], [2.654, 5.262, 14.545], [2.604, 9.699, 14.644], [10.379, 8.865, 17.944], [6.037, 7.665, 14.575], [6.852, 5.364, 12.352], [7.209, 6.43, 19.352], [4.027, 3.572, 13.59], [5.484, 0.657, 20.179], [4.637, 4.891, 12.02], [9.208, 0.799, 19.604]]}, "structure_after_r2SCAN": {"cell_angstrom": [10.5, 10.5, 29.0], "elements": "Si O O O O Si Si O O O Si O Si O O Si Si O Si Si O O O O O O O Si O O Si O O O O O O O Si O Si Si O O Si O Si O O O O Si O O O O Si O O O Si O O Si O O Si O O Si Si Si O Hf Hf O O O O O O O O Hf O Hf O O O O O Hf O Hf O Hf O O O O O Hf Hf O O Hf Hf O O O O O Hf Hf O O O O Hf Hf O O O O Hf Hf O O O O Hf Hf O O Hf Hf O Hf Hf O O O Hf O O In In O Zr O In O O O O O O Zr O Zr In O Zr O O O", "tags": "0000010110110111001010101011001011000011011001010110110111100001101001002212221211111122212121211221211122121112221111221221121112222221122122111111111111111111111111", "positions_angstrom": [[2.89, 8.423, 5.779], [7.888, 6.806, 6.127], [8.286, 2.009, 7.105], [9.665, 8.575, 5.631], [4.387, 8.602, 5.203], [7.286, 2.496, 13.915], [6.776, 9.222, 8.66], [4.391, 3.738, 9.581], [8.849, 6.907, 16.412], [8.072, 8.752, 7.796], [0.198, 9.748, 12.405], [10.321, 4.077, 9.821], [1.938, 3.24, 6.846], [7.175, 0.031, 9.501], [4.249, 3.17, 15.367], [9.349, 5.365, 9.868], [1.843, 8.073, 8.32], [3.144, 2.26, 6.366], [0.471, 6.81, 12.014], [1.388, 6.0, 6.32], [6.084, 2.03, 10.557], [4.971, 0.527, 5.614], [1.71, 0.724, 15.576], [1.742, 9.541, 5.421], [0.175, 5.287, 15.509], [8.966, 5.626, 8.315], [10.29, 6.519, 10.571], [1.088, 4.767, 14.216], [0.643, 9.047, 7.779], [0.4, 2.81, 6.542], [10.207, 1.087, 10.211], [2.182, 4.626, 6.083], [4.236, 8.558, 11.23], [8.049, 5.096, 10.76], [7.006, 9.18, 5.368], [5.868, 2.868, 6.058], [1.496, 6.551, 7.852], [10.315, 5.756, 6.023], [3.055, 7.567, 10.821], [6.379, 8.102, 9.781], [8.16, 8.385, 6.202], [7.204, 0.89, 10.953], [9.819, 0.176, 13.373], [10.125, 0.452, 6.151], [8.85, 5.644, 6.692], [0.984, 2.019, 10.666], [0.329, 9.528, 6.241], [2.075, 8.371, 9.847], [4.987, 1.571, 8.117], [8.739, 1.488, 10.772], [3.695, 6.299, 10.017], [9.874, 1.693, 7.123], [-0.006, 10.118, 10.827], [6.365, 9.954, 11.761], [2.157, 7.042, 5.343], [6.306, 7.349, 12.35], [5.844, 8.467, 11.256], [2.298, 4.212, 10.959], [7.213, 1.388, 12.713], [5.635, 9.435, 7.533], [4.702, 1.822, 6.525], [6.578, 3.609, 8.419], [3.113, 8.473, 7.396], [3.776, 4.796, 10.588], [8.656, 3.194, 14.447], [1.97, 3.516, 8.431], [1.28, 3.431, 9.917], [10.328, 1.296, 8.608], [8.047, 4.34, 6.228], [5.526, 2.671, 9.194], [7.188, 3.207, 6.95], [5.518, 9.542, 5.92], [3.622, 1.853, 21.813], [0.122, 0.383, 23.206], [0.547, 7.175, 16.644], [7.118, 1.852, 21.818], [5.367, 4.34, 23.583], [5.373, 6.781, 23.634], [4.671, 8.374, 19.53], [5.374, 9.59, 23.579], [4.106, 0.547, 17.781], [4.516, 8.82, 13.835], [8.836, 8.604, 20.03], [3.525, 3.91, 19.464], [0.148, 3.481, 17.765], [8.568, 5.039, 15.692], [0.119, 4.381, 21.626], [0.116, 7.104, 21.821], [0.127, 9.632, 21.622], [7.458, 5.926, 14.268], [1.874, 9.587, 23.577], [3.248, 7.0, 19.08], [3.619, 4.381, 21.627], [0.328, 4.476, 19.453], [0.12, 1.855, 21.82], [7.022, 4.36, 19.277], [1.894, 8.308, 19.961], [3.62, 7.102, 21.823], [8.868, 4.34, 23.581], [0.305, 5.521, 12.989], [7.124, 7.1, 21.814], [3.838, 10.224, 19.57], [8.564, 7.449, 18.405], [2.147, 5.479, 19.719], [1.874, 1.528, 23.629], [3.623, 0.382, 23.204], [3.262, 1.658, 16.481], [8.866, 6.785, 23.641], [10.202, 6.192, 18.565], [6.831, 9.372, 14.981], [6.64, 1.525, 15.075], [3.626, 9.627, 21.622], [7.12, 5.634, 23.21], [8.868, 2.97, 22.108], [5.062, 6.523, 15.722], [7.716, 4.191, 17.288], [1.88, 0.376, 19.323], [8.815, 3.537, 19.858], [7.119, 0.385, 23.208], [8.87, 8.22, 22.106], [5.411, 3.299, 19.952], [1.868, 4.337, 23.582], [8.874, 9.593, 23.574], [4.551, 5.476, 18.581], [7.48, 0.181, 16.433], [1.869, 8.218, 22.105], [4.189, 0.348, 15.209], [9.265, 0.939, 16.265], [7.419, 9.19, 17.879], [5.368, 1.533, 23.636], [5.369, 2.972, 22.108], [5.373, 8.218, 22.107], [1.864, 6.779, 23.635], [7.12, 9.63, 21.625], [0.115, 5.633, 23.211], [7.366, -0.164, 19.59], [1.79, 3.055, 20.045], [1.871, 2.97, 22.106], [3.617, 5.632, 23.213], [3.067, 3.435, 17.553], [8.868, 1.533, 23.635], [7.121, 4.378, 21.626], [0.35, 9.745, 19.5], [7.191, 1.311, 18.07], [1.402, 8.223, 15.238], [3.723, 5.129, 16.39], [9.154, 2.193, 18.067], [1.774, 9.93, 12.812], [5.523, 0.214, 13.704], [10.296, 8.166, 12.58], [10.473, 1.59, 14.667], [4.26, 1.624, 12.914], [2.099, 7.036, 11.999], [1.152, 3.16, 14.049], [6.205, 3.646, 13.515], [2.43, 6.735, 17.265], [2.666, 5.129, 14.406], [2.615, 9.577, 14.522], [10.424, 8.701, 17.789], [6.056, 7.572, 14.506], [6.831, 5.273, 12.297], [7.278, 6.251, 19.229], [4.006, 3.44, 13.459], [5.555, 0.461, 20.078], [4.647, 4.848, 11.969], [9.295, 0.621, 19.481]]}, "run_times": ["melt and quench of 2 cells with the learned potential PET-MAD, 64 runs (166 atoms): 2,356 to 4,833 s each on 4 vCPUs (AMD EPYC, Intel Xeon).", "r²SCAN relaxation, 128 runs (166 atoms): 92 to 1,070 s each on 16 vCPUs (AMD EPYC, Intel Xeon).", "HSE06 single point, 4 runs (166 atoms): 469 to 972 s each on 16 vCPUs (AMD EPYC, Intel Xeon)."]}